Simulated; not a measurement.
{"formula": "La3Si4", "space_group": "Immm", "property": "phonon-limited electrical resistivity", "method": {"name": "An attempt at harmonic phonons and their coupling to the electrons by linear response in r²SCAN, without spin–orbit coupling, and then at the Boltzmann equation, whose result our own script scales to the converged plasma energy", "program": "dft", "known_error": "In our tests it gave 0.35 to 1.6 times the measured resistivities of 37 compounds, and typically 0.85 times."}, "notes": ["Spin fluctuations are left out, and if they are strong here they would add to the resistivity."], "caution": "Some of these results are doubtful; see the notes after them.", "structure": {"cell": {"a": 4.01, "b": 4.579, "c": 18.288}, "sites": [["La", "2a", 0, 0, 0], ["La", "4j", 0.5, 0, 0.1823], ["Si", "4i", 0, 0, 0.4352], ["Si", "4j", 0.5, 0, 0.3603]], "relaxed_in": "r²SCAN", "starting_structure": "a calculated one from the Alexandria database"}, "values": {"resistivity_300K_microohm_cm": null}, "ground_state": {"method": "r²SCAN", "program": "dft", "energy_above_hull_meV_per_atom": 0, "magnetic_order": "ferromagnetic", "kind_of_order_is_decided_in_this_method": false}, "notes_on_the_results": {"notes": ["No value is given. The ground state has moments, which a run in PBEsol didn't keep, and this calculation is of the crystal without them.", "The run's numbers follow all the same. They may be far off.", "The DFT code relaxed the crystal again in r²SCAN, where its volume is 0.3% larger. Linear response gave its harmonic phonons and their coupling to the electrons, on a mesh that stands for a supercell 12 Å wide. The electrons' smearing of 0.4 eV, with which the phonons were calculated, can hide a weak charge-density wave. For the sums over the Fermi surface, the phonons and their coupling were interpolated onto a much denser mesh.", "By the Boltzmann equation, phonons give a perfect crystal 69.4 μΩ cm at 300 K, as the inverse of its mean conductivity. It is 41.2 along a, 96.8 along b and 116 along c.", "Carriers, in r²SCAN: a plasma energy of 3.10 eV, 0.73 states per eV per atom at the Fermi level, and a root mean square speed of 0.35 × 10⁶ m/s. The plasma energy is a root mean square over directions. It is 4.08 along a, 2.62 along b and 2.33 along c. The density of states is averaged over much less than 0.1 eV, and a mean over that range differs from it.", "Scattering: λ = 0.60, and λ_tr = 0.64 with each collision counted by how much it turns the current. Half of λ_tr comes from phonons under 19.8 meV. The lifetime, by Drude's formula, is 7.32 fs.", "In μΩ cm, the resistivity is 1207 λ_tr over the square of the plasma energy in eV, times 0.94 for how fully 300 K excites the phonons, and times 0.92 for the rest: the current favours the states that scatter least, and the bands change within kT of the Fermi level. With only the temperature and the phonons' excitation changed, as in Ziman's formula, it rises by 0.373% per K at 300 K, and falls to 9.89 μΩ cm at 77 K, where that formula errs high. Half of the resistivity at 77 K comes from phonons under 13.3 meV.", "The mean free path, weighted by the current, is 3.54 nm. A square wire 8 nm wide along a, the best of three directions at right angles, would have 51.7 μΩ cm, if its walls scatter every electron diffusely. Wires in other directions may differ: in our two tests on cubic metals, they gave up to 7% more in NiAl, and about twice as much in ReO₃.", "By Drude's formula, the resistivity is scaled from the plasma energy on the Fermi surface's mesh to the converged one. The mean free path isn't scaled, and its change with the mesh isn't given. With an eighth of the points on the mesh for the Fermi surface, the resistivity comes out within 1%, and the wire's differs by under 1%. The full mesh's density of states is within 3% of the converged one. The phonons' own mesh wasn't refined. The phonons were calculated directly at none of the wavevectors that would double the primitive cell, so an instability there could be missed.", "The remaining notes are on the crystal's structure and ground state.", "The magnetic order is undecided, since a rougher run with opposed spins, which are slight within the atomic spheres, ended near or below parallel spins and wasn't followed up. DFT often gives a metal weak moments that the real one lacks, so this one's may not be real."]}, "run_times": {"this_property": ["r²SCAN single point, 2 runs (7 atoms): 7 s (64 k-points) and 17 s (512 k-points) on 4 vCPUs (Intel Xeon).", "r²SCAN relaxation (7 atoms, 243 k-points, 5 steps): 12 s on 16 vCPUs (Intel Xeon).", "r²SCAN DFPT electron–phonon coupling with its ground state, Boltzmann resistivity and Eliashberg equations (7 atoms, 243 k-points, 9-point q-mesh, 4,608-point fine k- and q-mesh): 32 min on 60 vCPUs (Intel Xeon).", "Together these used 33 vCPU-hours."]}}